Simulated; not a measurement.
{"formula": "BaSrMgBi2", "space_group": "Cmc2_1", "property": "Bader charges", "method": {"name": "r²SCAN+rVV10, with Bader's analysis of the density", "program": "our DFT code", "known_error": "In our tests on over 100 crystals, our DFT code's and VASP's mean charges of an element differed by 0.01 e in the median, and by about 0.3 e at most, in perchlorates, where our DFT code's match a calculation with all the electrons."}, "notes": ["A Bader charge is not an oxidation state: in a salt it's usually smaller, and in an alloy it also counts how the atoms share the space.", "Our own script averages the atoms' charges, and gives any maximum of the density on a bond between two like atoms of a non-metal or metalloid to those atoms.", "The values leave out spin–orbit coupling.", "The remaining notes are on the crystal's structure and ground state.", "The ground state's two gaps alone don't show whether spin–orbit coupling has inverted the bands.", "Without spin–orbit coupling, the gap in r²SCAN+rVV10 of a compound of Pb, Bi or Po can be far wider than the real one, as it is in PbTe and Bi₂Te₃.", "With spin–orbit coupling a gap in r²SCAN+rVV10 is usually too narrow, unless the bands are inverted, so it needn't be nearer the real one than the gap without."], "values": {"mean_charges_e": {"Ba": 1.31, "Sr": 1.35, "Mg": 1.45, "Bi": -2.05}, "mean_basin_volumes_Å3": {"Ba": 32.5, "Sr": 21.2, "Mg": 9.2, "Bi": 60.8}}, "structure": {"cell": {"a": 4.951, "b": 18.918, "c": 7.881}, "sites": [["Ba", "4a", 0, 0.201, 0], ["Sr", "4a", 0, 0.0228, 0.3029], ["Mg", "4a", 0, 0.4067, 0.1404], ["Bi", "4a", 0, 0.1667, 0.5471], ["Bi", "4a", 0, 0.4382, 0.5183]], "relaxed_in": "r²SCAN+rVV10", "starting_structure": "a guess, made by putting other elements into another crystal's structure, and relaxing or resizing it with learned potentials"}, "ground_state": {"method": "r²SCAN+rVV10", "program": "our DFT code", "energy_above_hull_meV_per_atom": 0, "magnetic_order": "none"}, "run_times": {"this_property": ["Our DFT code, r²SCAN+rVV10 single point with Bader charges (10 atoms, 135 k-points): 57 s on 4 vCPUs (AMD EPYC)."]}}